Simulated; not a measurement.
{"formula": "CaWO4", "space_group": "I4_1/a", "property": "sound speeds, the Debye temperature, and rough estimates of the thermal conductivity", "method": {"name": "Christoffel's equation for sound, starting from the crystal as relaxed in PBEsol", "program": "dft", "run_in": "PBEsol", "by_quantity": ["Debye temperature, longitudinal speed of sound, transverse speed of sound: PBEsol, from the elastic constants"], "in_general": "The elastic constants, from strained cells in the ground state's own method, give the speeds and the Debye temperature. Cahill's model gives the conductivity of a glass, and Slack's formula a rough one for the crystal, with no scattering calculated and the anharmonicity guessed from Poisson's ratio. In our test on 51 measured crystals, with r²SCAN's elastic constants, Slack's was typically off by a factor of 2.6, either way. The ground state's own program gives the stresses. Our own scripts fit the elastic constants to them, and apply the published formulas."}, "values": {"longitudinal_sound_speed_of_a_polycrystal_in_km/s": 4.47, "shear_sound_speed_of_a_polycrystal_in_km/s": 2.28, "Debye_mean_of_the_sound_speeds_in_km/s": 2.52, "highest_sound_speed_in_any_direction_in_km/s": 5.13, "lowest_sound_speed_in_any_direction_in_km/s": 1.56, "acoustic_impedance_of_a_polycrystal_in_MRayl": 27.9, "Debye_temperature_from_the_elastic_constants_in_K": 321, "least_lattice_thermal_conductivity_at_300_K_by_Cahill's_model_in_W/(m_K)": 0.84, "lattice_thermal_conductivity_at_300_K_by_Slack's_formula_in_W/(m_K)": 1.9}, "structure": {"origin_choice": 2, "cell": {"a": 5.223, "c": 11.254}, "sites": [["Ca", "4a", 0, 0.25, 0.125], ["W", "4b", 0, 0.25, 0.625], ["O", "16f", 0.1559, 0.0084, 0.712]], "relaxed_in": "PBEsol", "starting_structure": "a measured one from the Crystallography Open Database"}, "notes_on_the_results": {"notes": ["Sound, from the elastic constants by the DFT code's PBEsol: in a polycrystal 4.47 km/s lengthwise and 2.28 in shear, from a bulk modulus of 81.6 GPa, a shear modulus of 32.3 GPa and a density of 6.23 g/cm³. Its acoustic impedance is 27.9 MRayl.", "The three waves' speeds in km/s are 4.88, 2.21 and 2.17 along a; 4.55, 2.17 and 2.17 along c. Over all directions they range from 1.56 to 5.13.", "Debye temperature: 321 K, from a mean speed of 2.52 km/s, which is over the single crystal's directions and weights the slowest waves most.", "Cahill's model gives 0.84 W/(m K) at 300 K for the conductivity that its lattice would have as a glass, which is roughly the least that it could have.", "Slack's formula gives 1.9 W/(m K) at 300 K, for 12 atoms in the primitive cell and a Grüneisen parameter of 1.94, which is only guessed from Poisson's ratio, 0.33. No scattering of phonons was calculated."]}, "run_times": {"this_calculation": ["PBEsol relaxation in a fixed cell for the elastic constants, 3 runs (12 atoms, 128 k-points): from 7 s (2 steps) to 33 s (6 steps) on 4 vCPUs (Intel Xeon), summing to 73 s.", "PBEsol relaxation in a fixed cell for the elastic constants, 2 runs (12 atoms, 128 k-points, 6 steps): 18 s each on 16 vCPUs (Intel Xeon).", "Together these used 14 vCPU-minutes."]}}